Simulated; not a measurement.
{"formula": "CeAu4Cd2", "space_group": "I4/mmm", "property": "altermagnetism and spin splitting", "method": {"name": "r²SCAN", "program": "dft", "known_error": "Its classing of a given order agreed with a second analysis for all 137 antiferromagnets in our tests, so it is as sure as the calculated order and structure."}, "notes": ["These values belong to the calculated collinear order, which may well not be the real one, and another order would have others.", "The values leave out spin–orbit coupling.", "The remaining notes are on the crystal's structure and ground state.", "r²SCAN leaves the 4f electron of trivalent Ce at the Fermi level, which can make an insulator a metal. A partly filled 4f shell has several states in r²SCAN, and a calculation can end in one that is up to 0.1 eV per atom above the lowest.", "r²SCAN can give a metal moments that are too large, or that the real one lacks, and can choose the wrong order."], "values": {"is_altermagnet": false, "largest_spin_moment_within_a_sphere_μB": 1.0}, "structure": {"cell": {"a": 7.178, "c": 5.58}, "sites": [["Ce", "2a", 0, 0, 0], ["Au", "8h", 0.3043, 0.3043, 0], ["Cd", "4d", 0, 0.5, 0.25]], "relaxed_in": "r²SCAN", "starting_structure": "a calculated one from the Open Quantum Materials Database"}, "ground_state": {"method": "r²SCAN", "program": "dft", "energy_above_hull_meV_per_atom": 0, "magnetic_order": "antiferromagnetic"}, "notes_on_the_results": {"notes": ["In the calculated order, spins are opposed in all of the Ce–Ce pairs at 5.58 Å and in half at 5.79 Å. The real crystal's pattern can be another.", "It isn't an altermagnet, since a translation takes one spin's atoms to the other's, which makes the two spins' bands the same at every k-point. None of the orders that were searched is one."]}}